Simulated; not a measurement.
{"formula": "C14H18Cu2N2O14", "space_group": "P-1", "property": "band gap and magnetic moments under pressure", "method": {"name": "r²SCAN+rVV10, from cells of slightly less and more volume with the shape and atoms relaxed, at 0 K", "program": "dft", "known_error": "In our tests of r²SCAN on nine mostly stiff crystals without moments, the gap's dE/d ln V was on average 1.0 eV from the measured one and its dE/dP 7 meV per GPa, though a soft crystal's error per GPa can be many times that, and those tests say nothing of a magnet's slopes."}, "notes": ["Its molecules, chains or layers are only weakly bound to one another, so the modulus, and any slope per GPa, is rough.", "The remaining notes are on the crystal's structure and ground state.", "r²SCAN binds monovalent Cu in oxides too weakly against divalent Cu and the metal, by about 0.1 eV for each Cu atom in our test against measurement. So it makes Cu₂O unstable against CuO and Cu, though the real one is stable.", "Without a U, the gap in r²SCAN+rVV10 of a compound with moments on an open d shell can be several times too narrow.", "r²SCAN+rVV10 can choose the wrong magnetic order, or give one to a crystal that really has none."], "structure": {"cell": {"a": 7.175, "b": 8.08, "c": 9.041, "alpha": 72.38, "beta": 78.34, "gamma": 66.54}, "sites": [["N", "2i", 0.0986, 0.0697, 0.0668], ["H", "2i", -0.005, 0.3162, 0.8967], ["H", "2i", 0.1833, 0.8143, 0.2277], ["H", "2i", 0.164, 0.4936, 0.4839], ["H", "2i", 0.173, -0.0031, 0.6091], ["H", "2i", 0.2398, 0.156, 0.4986], ["H", "2i", 0.2846, 0.3826, 0.9181], ["H", "2i", 0.4729, 0.2929, 0.0271], ["H", "2i", 0.4353, 0.0739, 0.6952], ["H", "2i", 0.4765, 0.146, 0.8247], ["Cu", "2i", 0.2159, 0.1738, 0.1781], ["C", "2i", 0.0032, 0.8248, 0.0577], ["C", "2i", 0.1021, 0.8958, 0.1253], ["C", "2i", 0.1468, 0.6521, 0.7054], ["C", "2i", 0.3113, 0.4967, 0.4916], ["C", "2i", 0.3329, 0.5757, 0.6008], ["C", "2i", 0.4497, 0.3382, 0.2726], ["C", "2i", 0.4766, 0.4206, 0.3906], ["O", "2i", 0.0311, 0.8202, 0.6582], ["O", "2i", 0.1024, 0.5458, 0.828], ["O", "2i", 0.2363, 0.0842, 0.6064], ["O", "2i", 0.2905, 0.2945, 0.3001], ["O", "2i", 0.381, 0.2631, 0.9779], ["O", "2i", 0.4227, 0.6798, 0.843], ["O", "2i", 0.4568, 0.9164, 0.2595]], "relaxed_in": "r²SCAN+rVV10", "starting_structure": "a measured one from the Crystallography Open Database"}, "values": {"gap_slope_with_pressure_meV_per_GPa": -85.1, "gap_slope_with_log_volume_eV": 1.81, "least_direct_gap_slope_with_log_volume_eV": 1.78, "log_moment_slope_with_log_volume": null, "hydrostatic_bulk_modulus_GPa": 21.2}, "ground_state": {"method": "r²SCAN+rVV10", "program": "dft", "energy_above_hull_meV_per_atom": 152, "band_gap_eV": 1.47, "magnetic_order": "antiferromagnetic"}, "notes_on_the_results": {"notes": ["With 2% less and more volume (steps of 0.02 in ln V), and the shape and atoms relaxed, in the same magnetic order, the pressure changes by +0.45 and −0.40 GPa, which is a bulk modulus of 21.2 GPa. Each 1% of volume changes a by 0.09%, b by 0.45% and c by 0.16%, and the angles too.", "The r²SCAN+rVV10 gap changes by −34 meV when squeezed and by +38 meV when stretched, so dE/d ln V is 1.81 eV and dE/dP is −85.1 meV per GPa.", "The least direct gap changes by −34 meV when squeezed and by +38 meV when stretched, so its dE/d ln V is 1.78 eV and its dE/dP is −83.6 meV per GPa.", "The moments are too weak for a slope, at 0.045 μB per atom. From the squeezed cell to the stretched one, the integral of the spin density's size is 0.045, 0.045 and 0.045 μB per atom."]}, "run_times": {"this_property": ["r²SCAN+rVV10 relaxation in a fixed cell, 11 runs (50 atoms, 100 k-points, spin-polarised): from 99 s (1 step) to 5.9 min (8 steps) on 16 vCPUs (AMD EPYC), summing to 44 min.", "r²SCAN+rVV10 single point with band energies, 3 runs (50 atoms, 100 k-points, spin-polarised): from 94 s (bands at 52 k-points) to 1.7 min (bands at 53 k-points) on 16 vCPUs (AMD EPYC), summing to 4.9 min.", "Together these used 13 vCPU-hours."]}}